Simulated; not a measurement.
{"formula": "Sb2O3", "space_group": "Pccn", "property": "point defect", "of": {"defect": "F on O's site", "site": ["O", "4c", 0.25, 0.25, 0.5247]}, "method": {"name": "HSE06 supercell at one k-point, with the atoms held where r²SCAN left them after a search in PBEsol, and corrected for its size", "program": "VASP 6.6.1, with our DFT code for the band gap and the permittivities, and pydefect 0.10.1 for the correction", "known_error": "Twenty donors' levels were 0.13 eV from measured ones on average, but the eight deeper than 0.1 eV were 0.3 off and the worst 1.2."}, "notes": ["VASP then ran HSE06 on four of the defect's structures and on the perfect cell, with the atoms held. Those are the states that were stable in r²SCAN or might become so, and the hybrid hasn't tested any other charge. The valence-band top is the perfect cell's highest level, moved by r²SCAN's step from its k-point to the true top, and the gap of 3.2 eV is HSE06's by our DFT code. These values leave out spin–orbit coupling, which hardly changes the ground state's gap.", "The remaining notes are on the crystal's structure and ground state.", "The gap in r²SCAN is typically 20 to 30% too narrow, by our tests."], "caution": "Some of these results are doubtful; see the notes after them.", "structure": {"cell": {"a": 5.029, "b": 12.519, "c": 5.438}, "sites": [["Sb", "8e", 0.0465, 0.1274, 0.1786], ["O", "4c", 0.25, 0.25, 0.5247], ["O", "8e", 0.152, 0.0592, 0.8567]], "relaxed_in": "r²SCAN", "starting_structure": "a measured one from the Crystallography Open Database"}, "values": {"host_band_gap_eV": 3.19, "stable_charges": [1, -1], "transition_levels": [{"charges": "+1/-1", "above_valence_band_eV": 2.59, "below_conduction_band_eV": 0.6}]}, "ground_state": {"method": "r²SCAN", "program": "our DFT code", "energy_above_hull_meV_per_atom": 0, "magnetic_order": "none"}, "notes_on_the_results": {"notes": ["Charges from +1 to −1 were calculated, in a supercell of 80 atoms whose images lie 10.9 Å apart. There, at one mean-value k-point, away from Γ, VASP relaxed twelve defect structures with PBEsol, and then, with r²SCAN, the best at each charge that the defect held. A relaxation stops, often at its first step in the second functional, once it is predicted to gain under 4 meV more in the first or 8 meV in the second, and that gain is counted. One that runs out of steps may have up to 50 meV left. The size correction (after Kumagai and Oba) uses a static permittivity taken as 13 to over 200 by axis. In our DFT code's perturbation theory with r²SCAN a polar vibration is too near zero in frequency to fix the permittivity, and that vibration is taken as real and very soft. Of two sites it is on the one that is lowest at a charge of +1, by 0.33 eV in PBEsol. Its other charges were started only there, and on another site its levels may differ.", "As the Fermi level rises through the gap, the defect's charge goes from +1 to −1. (+1/−1) lies 2.59 eV above the valence-band top and 0.60 eV below the conduction-band bottom. It takes more than one electron at once (negative U), and there the charge 0 lies 0.60 eV higher by a hydrogen-like estimate.", "Counting from the valence-band top, the study from r²SCAN's energies, in the same gap, has (+1/−1) at 2.55 eV.", "At a charge of +1, it has 3 Sb at 2.26 to 2.72 Å and 4 O at 2.63 to 2.75 Å, where O had 3 Sb at 2.03 to 2.64 Å and 4 O at 2.60 to 2.72 Å. At a charge of −1, it has 3 Sb at 2.26 to 2.66 Å, where O had 2 Sb at 2.03 Å (of which 1 Sb is now 3.23 Å away), and lies 2.4 Å off the site.", "At a charge of −1 it has moved so far that it is really an interstitial beside a vacancy. Only the nearest neighbours are listed, so longer bonds may be left out.", "HSE06 often makes so wide a gap too narrow, by a few tenths of an eV or, in the widest, by over 2 eV, so levels may lie further from one edge or both than is given, and one just inside the true gap may be missed.", "Another form of this crystal is 2 meV per atom lower, so this one may be unstable to a distortion that this supercell can't hold.", "The remaining notes are on the crystal's structure and ground state.", "The crystal's relaxation moved far from the starting structure."]}, "run_times": {"this_property": ["Our DFT code, r²SCAN single point, 2 runs (20 atoms): 8 s (36 k-points) and 15 s (120 k-points) on 4 vCPUs (AMD EPYC).", "Our DFT code, HSE06 single point (20 atoms, 36 k-points): 53 s on 16 vCPUs (AMD EPYC).", "Our DFT code, r²SCAN single point with band energies (20 atoms, 64 k-points, bands at 4 k-points): 12 s on 4 vCPUs (AMD EPYC).", "Our DFT code, r²SCAN DFPT Γ-point phonons, permittivity and Born charges with their ground state (20 atoms, 48 k-points, further k-points of its own for the field's response): 69 s on 16 vCPUs (AMD EPYC).", "Our DFT code, r²SCAN DFPT Γ-point phonons with their ground state (20 atoms, 160 k-points): 1.7 min on 16 vCPUs (AMD EPYC).", "pydefect, finite-size charge corrections, 17 runs: 3 to 6 s each on 4 vCPUs, summing to 71 s.", "Its runs, timed or not, include those on the perfect crystal, and the semilocal search for the defect's structures."]}}